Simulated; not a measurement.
{"material": "Ag on 6H-SiC(0001)", "family": "contacts to silicon carbide", "design": {"semiconductor": "6H-SiC", "face": "(0001)", "contact": "Ag"}, "name": "Ag on 6H-SiC(0001)", "semiconductor": "6H-SiC", "semiconductor_face": "(0001)", "contact": "Ag", "contact_structure": "fcc", "contact_space_group": "Fm-3m", "spin": "none, so any magnetic order is left out", "terminating_element": null, "segregated_element": null, "method": "Periodic cells of alternating semiconductor and contact, each with two interfaces and its own orientation of the contact, which takes the strain. The learned potential PET-MAD chose each cell's endings and arrangement. Our DFT code then relaxed all but the semiconductor's middle in r²SCAN (PAW, 480 eV). A barrier joins r²SCAN's Fermi level to the bulk's HSE06 band edges through the electrostatic potential in that middle, with spin–orbit coupling in the valence edge. It is the named face's, and the interface energy is the mean of that face's and the opposite one's. The interface energy is against the bulk semiconductor and the strained contact, whose strain energy is the learned potential's, at the chemical potentials given, which are in the middle of any range that is left free, and against the pure element for any added atoms. That with no reservoir has each cell at the potentials that favour it least, of those that the two crystals allow. A relaxation has settled once its forces are under 0.12 eV/Å and the next step promises under 0.03 eV, or once they are under 0.35 eV/Å and two steps have gained under 0.03 eV.", "check_against_measurements": {"summary": "This method failed its comparison with measurements on such contacts. Against 8 published barriers of cleanly laid or reacted contacts on bare 6H-SiC, it was 0.39 eV off (root mean square), and 0.18 eV too high on average. Seven more, on oxygen-covered 3C-SiC, were 0.71 eV too low. Over all 15, the difference between two contacts was 0.51 eV off, which is worse than the 0.41 eV of predicting none, and had the right sign in only 12 of 23 pairs that differ by 0.2 eV or more. Most compounds, and interface energies, are unchecked. The calculated gaps are 0.11 to 0.14 eV under the measured ones in Hara's thesis (Kyoto University). So these values are this method's, and aren't known to be a real contact's.", "properties": {}}, "notes": ["on this polar face the barrier is rough, as the potential's slope in the semiconductor's middle is followed in a straight line to the face", "every interface is clean and at 0 K; the search lets the outer 3 to 4 Å of each crystal mix, which for a reactive metal can take up most or all of the contact, as that may be only 11 Å thick", "the search is short and can miss the lowest arrangement, and the barriers have no image lowering or band bending", "the k-mesh is shifted to leave out the zone's centre, so states at a band's very edge aren't sampled; a negative barrier means that the Fermi level lies in the band, and its size is rough", "VASP supplied the band edges' small steps from the k-mesh to the true extrema, and the spin–orbit shift", "the search could add or remove outer atoms, so the element that meets the contact needn't be the one that usually ends this face"], "electron_barrier_eV": 1.52, "hole_barrier_eV": 1.39, "hse06_band_gap_eV": 2.91, "interface_energy_J_per_m2": 2.15, "interface_energy_with_no_reservoir_J_per_m2": 2.47, "values_are": "means over the cells", "cells_without_a_result": 0, "barrier_standard_error_eV": 0.19, "barrier_standard_error_is": "from the 0.27 eV by which such a contact's cells usually scatter", "chemical_potentials_against_the_elements_eV": {"Si": -0.36, "C": -0.36, "Ag": 0.0}, "cells": [{"contact_face": "(111)", "contact_strains_percent": [6.0, 6.0], "area_angstrom2": 24.6, "formula": "C24Ag18Si27", "electron_barrier_eV": 1.65, "hole_barrier_eV": 1.26, "interface_energy_J_per_m2": 2.15, "rough_electron_barrier_at_the_opposite_face_eV": 0.68, "k_mesh": [6, 6, 1], "largest_force_eV_per_angstrom": 0.032, "relaxation_settled": true, "thickest_mixed_layer_angstrom": 0.0, "contact_atoms": 18, "contact_atoms_over_3.6_angstrom_from_the_semiconductors": 12, "structure_from_the_learned_potential": {"lattice_angstrom": [[0.0, 5.329, 0.0], [-4.615, -2.664, 0.0], [-0.016, -1.791, 35.916]], "species": ["Ag", "Ag", "Ag", "Ag", "Ag", "Ag", "Si", "Si", "Si", "C", "C", "C", "Si", "Si", "Si", "C", "C", "C", "Si", "Si", "Si", "C", "C", "C", "Si", "Si", "Si", "C", "C", "C", "Si", "Si", "Si", "C", "C", "C", "Si", "Si", "Si", "C", "C", "C", "Si", "Si", "Si", "C", "C", "C", "Si", "Si", "Si", "C", "C", "C", "Si", "Si", "Si", "Ag", "Ag", "Ag", "Ag", "Ag", "Ag", "Ag", "Ag", "Ag", "Ag", "Ag", "Ag"], "cartesian_positions_angstrom": [[-3.079, 1.827, -13.864], [-1.587, 4.407, -13.863], [-4.569, -0.922, -13.865], [-1.283, 2.515, -11.551], [-3.077, 0.29, -11.55], [-0.256, 5.18, -11.549], [-1.867, 4.246, -9.721], [-4.285, -1.083, -9.72], [-3.077, 2.152, -9.721], [-1.536, -0.888, -7.865], [-3.079, 1.773, -7.864], [-0.003, 1.779, -7.866], [-1.537, 2.661, -7.237], [-3.077, 0.003, -7.237], [-0.005, -0.001, -7.238], [-3.078, 0.002, -5.35], [-0.003, -0.002, -5.351], [-1.537, 2.663, -5.35], [-0.0, 1.776, -4.714], [-1.539, 4.441, -4.714], [-3.078, 1.777, -4.714], [0.0, 1.776, -2.831], [-1.538, 4.441, -2.831], [-3.077, 1.776, -2.831], [-1.538, 0.888, -2.204], [-3.077, -1.776, -2.204], [0.0, 3.553, -2.204], [-1.538, 0.888, -0.317], [-3.077, -1.776, -0.317], [0.0, 3.553, -0.317], [-3.077, 0.0, 0.314], [0.0, 0.0, 0.314], [-1.538, 2.664, 0.314], [-3.077, 0.0, 2.206], [0.0, 0.0, 2.206], [-1.538, 2.664, 2.206], [-1.538, 0.888, 2.831], [-3.077, -1.776, 2.831], [0.0, 3.553, 2.831], [-1.538, 0.889, 4.721], [-3.076, -1.775, 4.721], [0.0, 3.553, 4.721], [0.0, 1.777, 5.347], [-1.538, 4.441, 5.347], [-3.076, 1.777, 5.347], [-1.539, 4.443, 7.237], [-4.615, -0.885, 7.237], [-3.078, 1.78, 7.237], [-3.077, 0.003, 7.868], [-4.616, 2.667, 7.868], [-1.539, 2.667, 7.868], [-3.079, 0.004, 9.764], [-4.617, 2.667, 9.764], [-1.54, 2.668, 9.764], [-1.54, 4.446, 10.415], [-4.616, -0.884, 10.415], [-3.078, 1.781, 10.415], [-1.557, 4.43, 12.938], [-0.018, 1.766, 12.938], [-3.095, 1.766, 12.937], [-1.557, 2.647, 15.227], [-3.094, -0.014, 15.227], [-0.015, 5.312, 15.227], [-1.55, 0.867, 17.505], [-3.094, 3.542, 17.504], [-0.024, 3.531, 17.505], [-3.094, 1.757, 19.764], [-0.017, 1.757, 19.795], [-1.556, 4.421, 19.795]]}, "structure_relaxed_in_r2scan": {"lattice_angstrom": [[0.0, 5.329, 0.0], [-4.615, -2.664, 0.0], [-0.022, -1.788, 35.783]], "species": ["Ag", "Ag", "Ag", "Ag", "Ag", "Ag", "Si", "Si", "Si", "C", "C", "C", "Si", "Si", "Si", "C", "C", "C", "Si", "Si", "Si", "C", "C", "C", "Si", "Si", "Si", "C", "C", "C", "Si", "Si", "Si", "C", "C", "C", "Si", "Si", "Si", "C", "C", "C", "Si", "Si", "Si", "C", "C", "C", "Si", "Si", "Si", "C", "C", "C", "Si", "Si", "Si", "Ag", "Ag", "Ag", "Ag", "Ag", "Ag", "Ag", "Ag", "Ag", "Ag", "Ag", "Ag"], "cartesian_positions_angstrom": [[-3.071, 1.831, -13.847], [-1.586, 4.403, -13.846], [-4.548, -0.931, -13.849], [-1.298, 2.523, -11.563], [-3.078, 0.286, -11.551], [-0.25, 5.184, -11.551], [-1.874, 4.241, -9.724], [-4.291, -1.078, -9.728], [-3.074, 2.164, -9.724], [-1.539, -0.89, -7.868], [-3.077, 1.775, -7.868], [-0.001, 1.775, -7.869], [-1.535, 2.661, -7.238], [-3.077, 0.003, -7.239], [-0.004, -0.003, -7.239], [-3.078, 0.002, -5.347], [-0.003, -0.002, -5.347], [-1.537, 2.663, -5.346], [-0.0, 1.776, -4.716], [-1.54, 4.44, -4.716], [-3.078, 1.777, -4.716], [0.0, 1.776, -2.831], [-1.538, 4.441, -2.831], [-3.077, 1.776, -2.831], [-1.538, 0.888, -2.204], [-3.077, -1.776, -2.204], [0.0, 3.553, -2.204], [-1.538, 0.888, -0.317], [-3.077, -1.776, -0.317], [0.0, 3.553, -0.317], [-3.077, 0.0, 0.314], [0.0, 0.0, 0.314], [-1.538, 2.664, 0.314], [-3.077, 0.0, 2.206], [0.0, 0.0, 2.206], [-1.538, 2.664, 2.206], [-1.538, 0.888, 2.831], [-3.077, -1.776, 2.831], [0.0, 3.553, 2.831], [-1.538, 0.889, 4.717], [-3.077, -1.776, 4.717], [0.0, 3.554, 4.717], [-0.0, 1.777, 5.352], [-1.538, 4.442, 5.352], [-3.077, 1.777, 5.352], [-1.539, 4.441, 7.24], [-4.616, -0.887, 7.24], [-3.077, 1.777, 7.239], [-3.078, 0.002, 7.877], [-4.616, 2.666, 7.876], [-1.54, 2.665, 7.878], [-3.078, 0.003, 9.779], [-4.617, 2.667, 9.775], [-1.54, 2.666, 9.779], [-1.539, 4.442, 10.416], [-4.615, -0.887, 10.416], [-3.079, 1.779, 10.423], [-1.551, 4.426, 12.918], [-0.014, 1.758, 12.918], [-3.101, 1.766, 12.922], [-1.554, 2.651, 15.207], [-3.096, -0.018, 15.207], [-0.013, 5.31, 15.21], [-1.548, 0.867, 17.446], [-3.089, 3.54, 17.449], [-0.018, 3.529, 17.45], [-3.093, 1.758, 19.67], [-0.015, 1.755, 19.709], [-1.552, 4.422, 19.709]]}}, {"contact_face": "(111)", "contact_strains_percent": [6.0, 6.0], "area_angstrom2": 57.4, "formula": "C56Ag42Si62", "electron_barrier_eV": 1.4, "hole_barrier_eV": 1.51, "interface_energy_J_per_m2": 2.15, "rough_electron_barrier_at_the_opposite_face_eV": 1.34, "k_mesh": [4, 4, 1], "largest_force_eV_per_angstrom": 0.034, "relaxation_settled": true, "thickest_mixed_layer_angstrom": 0.0, "contact_atoms": 42, "contact_atoms_over_3.6_angstrom_from_the_semiconductors": 28, "structure_from_the_learned_potential": {"lattice_angstrom": [[-1.538, 7.993, 0.0], [-6.153, -5.329, 0.0], [-0.66, -0.638, 35.777]], "species": ["Ag", "Ag", "Ag", "Ag", "Ag", "Ag", "Ag", "Ag", "Ag", "Ag", "Ag", "Ag", "Ag", "Ag", "Si", "Si", "Si", "Si", "Si", "Si", "C", "C", "C", "C", "C", "C", "C", "Si", "Si", "Si", "Si", "Si", "Si", "Si", "C", "C", "C", "C", "C", "C", "C", "Si", "Si", "Si", "Si", "Si", "Si", "Si", "C", "C", "C", "C", "C", "C", "C", "Si", "Si", "Si", "Si", "Si", "Si", "Si", "C", "C", "C", "C", "C", "C", "C", "Si", "Si", "Si", "Si", "Si", "Si", "Si", "C", "C", "C", "C", "C", "C", "C", "Si", "Si", "Si", "Si", "Si", "Si", "Si", "C", "C", "C", "C", "C", "C", "C", "Si", "Si", "Si", "Si", "Si", "Si", "Si", "C", "C", "C", "C", "C", "C", "C", "Si", "Si", "Si", "Si", "Si", "Si", "Si", "C", "C", "C", "C", "C", "C", "C", "Si", "Si", "Si", "Si", "Si", "Si", "Si", "Ag", "Ag", "Ag", "Ag", "Ag", "Ag", "Ag", "Ag", "Ag", "Ag", "Ag", "Ag", "Ag", "Ag", "Ag", "Ag", "Ag", "Ag", "Ag", "Ag", "Ag", "Ag", "Ag", "Ag", "Ag", "Ag", "Ag", "Ag"], "cartesian_positions_angstrom": [[-5.695, 3.042, -13.921], [-3.766, -1.958, -13.917], [-2.931, 4.207, -13.9], [-3.241, 1.204, -13.886], [-0.988, -0.752, -13.887], [-0.421, 2.184, -13.884], [-6.176, -0.009, -13.583], [-3.147, -0.551, -11.593], [-7.196, 2.88, -11.588], [-1.98, 2.987, -11.588], [-2.472, 5.726, -11.542], [-4.569, 1.959, -11.547], [-5.27, -2.349, -11.544], [-4.613, 4.462, -10.122], [-1.428, -0.537, -9.726], [-2.834, 1.494, -9.725], [-0.365, 1.697, -9.723], [-6.197, 1.411, -9.715], [-1.196, 4.571, -9.713], [-4.903, -0.668, -9.71], [-1.524, -0.887, -7.87], [-3.086, 1.762, -7.87], [-6.164, -3.54, -7.869], [-1.528, 4.436, -7.858], [-6.165, 1.768, -7.859], [-4.619, -0.878, -7.855], [-4.617, 4.44, -7.862], [-3.105, 5.31, -7.287], [-4.62, 2.696, -7.286], [-4.587, -2.68, -7.285], [-7.688, 2.671, -7.228], [-1.55, 2.666, -7.227], [-3.075, -0.009, -7.228], [-6.155, 0.0, -7.181], [-4.623, -2.662, -5.362], [-6.154, -0.0, -5.315], [-3.076, -0.007, -5.342], [-4.615, 2.657, -5.363], [0.003, 0.004, -5.341], [-1.546, 2.666, -5.341], [-3.072, 5.333, -5.363], [-6.152, -3.546, -4.719], [-1.548, 4.444, -4.714], [-4.614, -0.898, -4.714], [-6.146, 1.782, -4.714], [-1.535, -0.895, -4.72], [-3.085, 1.775, -4.719], [-4.616, 4.441, -4.74], [-6.153, -3.553, -2.831], [-1.538, 4.441, -2.831], [-4.615, -0.888, -2.831], [-6.153, 1.776, -2.831], [-1.538, -0.888, -2.831], [-3.077, 1.776, -2.831], [-4.615, 4.441, -2.831], [-1.538, 0.888, -2.204], [-3.077, 3.553, -2.204], [-6.153, -1.776, -2.204], [-1.538, 6.217, -2.204], [-3.077, -1.776, -2.204], [-4.615, 0.888, -2.204], [-6.153, 3.553, -2.204], [-1.538, 0.888, -0.317], [-3.077, 3.553, -0.317], [-6.153, -1.776, -0.317], [-1.538, 6.217, -0.317], [-3.077, -1.776, -0.317], [-4.615, 0.888, -0.317], [-6.153, 3.553, -0.317], [-4.615, -2.664, 0.314], [-6.153, 0.0, 0.314], [-3.077, 0.0, 0.314], [-4.615, 2.664, 0.314], [0.0, 0.0, 0.314], [-1.538, 2.664, 0.314], [-3.077, 5.329, 0.314], [-4.615, -2.664, 2.206], [-6.153, 0.0, 2.206], [-3.077, 0.0, 2.206], [-4.615, 2.664, 2.206], [0.0, 0.0, 2.206], [-1.538, 2.664, 2.206], [-3.077, 5.329, 2.206], [-1.538, 0.888, 2.831], [-3.077, 3.553, 2.831], [-6.153, -1.776, 2.831], [-1.538, 6.217, 2.831], [-3.077, -1.776, 2.831], [-4.615, 0.888, 2.831], [-6.153, 3.553, 2.831], [-1.539, 0.89, 4.722], [-3.076, 3.552, 4.723], [-6.154, -1.774, 4.721], [-1.538, 6.219, 4.724], [-3.076, -1.776, 4.721], [-4.615, 0.89, 4.722], [-6.154, 3.554, 4.722], [-6.155, -3.55, 5.346], [-1.539, 4.441, 5.348], [-4.614, -0.887, 5.344], [-6.152, 1.778, 5.348], [-1.54, -0.887, 5.346], [-3.077, 1.777, 5.352], [-4.614, 4.44, 5.347], [-4.613, -0.885, 7.234], [-6.158, -3.551, 7.236], [-1.54, -0.886, 7.238], [-4.613, 4.439, 7.24], [-6.15, 1.779, 7.242], [-1.539, 4.44, 7.242], [-3.078, 1.779, 7.252], [-4.616, -2.663, 7.853], [-6.153, 0.002, 7.862], [-7.692, 2.666, 7.862], [-3.076, 5.333, 7.866], [-3.076, 0.0, 7.872], [-1.539, 2.666, 7.877], [-4.616, 2.666, 7.88], [-4.618, -2.661, 9.736], [-7.69, 2.665, 9.752], [-6.157, 0.001, 9.757], [-3.074, 5.339, 9.763], [-3.083, -0.004, 9.779], [-1.539, 2.659, 9.791], [-4.62, 2.673, 9.802], [-4.627, -0.897, 10.4], [-6.138, -3.558, 10.405], [-4.622, 4.466, 10.409], [-1.54, 4.456, 10.419], [-1.526, -0.882, 10.429], [-6.171, 1.769, 10.431], [-3.077, 1.767, 10.456], [-4.621, 2.054, 12.741], [-1.304, 6.382, 12.747], [-2.174, 0.26, 12.767], [-1.809, 3.402, 12.783], [-4.272, 5.149, 12.828], [-5.546, -3.884, 12.846], [-5.017, -0.924, 12.872], [-3.103, 6.569, 15.052], [-6.372, 2.403, 15.055], [-3.544, 3.515, 15.085], [-1.137, 1.681, 15.096], [-6.822, -0.623, 15.093], [-3.939, 0.512, 15.116], [-4.426, -2.546, 15.156], [-3.325, -1.136, 17.38], [-0.451, -0.039, 17.334], [-2.847, 1.922, 17.386], [-5.295, 3.774, 17.349], [-6.186, -2.27, 17.399], [-2.442, 4.938, 17.363], [-5.737, 0.754, 17.373], [-2.2, 0.244, 19.606], [-5.514, -3.971, 19.599], [-1.74, 3.324, 19.71], [-4.22, 5.193, 19.605], [-5.115, -0.864, 19.7], [-1.346, 6.284, 19.679], [-4.615, 2.154, 19.613]]}, "structure_relaxed_in_r2scan": {"lattice_angstrom": [[-1.538, 7.993, 0.0], [-6.153, -5.329, 0.0], [-0.688, -0.684, 35.576]], "species": ["Ag", "Ag", "Ag", "Ag", "Ag", "Ag", "Ag", "Ag", "Ag", "Ag", "Ag", "Ag", "Ag", "Ag", "Si", "Si", "Si", "Si", "Si", "Si", "C", "C", "C", "C", "C", "C", "C", "Si", "Si", "Si", "Si", "Si", "Si", "Si", "C", "C", "C", "C", "C", "C", "C", "Si", "Si", "Si", "Si", "Si", "Si", "Si", "C", "C", "C", "C", "C", "C", "C", "Si", "Si", "Si", "Si", "Si", "Si", "Si", "C", "C", "C", "C", "C", "C", "C", "Si", "Si", "Si", "Si", "Si", "Si", "Si", "C", "C", "C", "C", "C", "C", "C", "Si", "Si", "Si", "Si", "Si", "Si", "Si", "C", "C", "C", "C", "C", "C", "C", "Si", "Si", "Si", "Si", "Si", "Si", "Si", "C", "C", "C", "C", "C", "C", "C", "Si", "Si", "Si", "Si", "Si", "Si", "Si", "C", "C", "C", "C", "C", "C", "C", "Si", "Si", "Si", "Si", "Si", "Si", "Si", "Ag", "Ag", "Ag", "Ag", "Ag", "Ag", "Ag", "Ag", "Ag", "Ag", "Ag", "Ag", "Ag", "Ag", "Ag", "Ag", "Ag", "Ag", "Ag", "Ag", "Ag", "Ag", "Ag", "Ag", "Ag", "Ag", "Ag", "Ag"], "cartesian_positions_angstrom": [[-5.673, 3.113, -13.855], [-3.773, -1.891, -13.937], [-2.952, 4.327, -13.913], [-3.226, 1.242, -13.856], [-0.974, -0.719, -13.835], [-0.417, 2.179, -13.877], [-6.152, 0.007, -13.532], [-3.122, -0.582, -11.592], [-7.184, 2.916, -11.516], [-2.06, 3.019, -11.69], [-2.378, 5.757, -11.508], [-4.59, 1.921, -11.525], [-5.225, -2.356, -11.615], [-4.581, 4.465, -10.117], [-1.444, -0.472, -9.726], [-2.783, 1.578, -9.724], [-0.302, 1.823, -9.7], [-6.225, 1.35, -9.715], [-1.248, 4.442, -9.686], [-4.92, -0.735, -9.713], [-1.525, -0.876, -7.886], [-3.077, 1.768, -7.872], [-6.159, -3.54, -7.846], [-1.536, 4.426, -7.833], [-6.17, 1.749, -7.873], [-4.623, -0.886, -7.858], [-4.618, 4.44, -7.87], [-3.107, 5.313, -7.29], [-4.621, 2.693, -7.299], [-4.582, -2.681, -7.271], [-7.684, 2.666, -7.229], [-1.547, 2.66, -7.196], [-3.079, -0.007, -7.235], [-6.157, -0.01, -7.176], [-4.62, -2.664, -5.356], [-6.154, -0.003, -5.313], [-3.076, -0.007, -5.347], [-4.617, 2.654, -5.37], [0.003, 0.001, -5.343], [-1.546, 2.661, -5.324], [-3.074, 5.334, -5.365], [-6.149, -3.55, -4.716], [-1.55, 4.444, -4.713], [-4.613, -0.9, -4.714], [-6.146, 1.781, -4.715], [-1.536, -0.895, -4.721], [-3.089, 1.772, -4.718], [-4.615, 4.438, -4.737], [-6.153, -3.553, -2.831], [-1.538, 4.441, -2.831], [-4.615, -0.888, -2.831], [-6.153, 1.776, -2.831], [-1.538, -0.888, -2.831], [-3.077, 1.776, -2.831], [-4.615, 4.441, -2.831], [-1.538, 0.888, -2.204], [-3.077, 3.553, -2.204], [-6.153, -1.776, -2.204], [-1.538, 6.217, -2.204], [-3.077, -1.776, -2.204], [-4.615, 0.888, -2.204], [-6.153, 3.553, -2.204], [-1.538, 0.888, -0.317], [-3.077, 3.553, -0.317], [-6.153, -1.776, -0.317], [-1.538, 6.217, -0.317], [-3.077, -1.776, -0.317], [-4.615, 0.888, -0.317], [-6.153, 3.553, -0.317], [-4.615, -2.664, 0.314], [-6.153, 0.0, 0.314], [-3.077, 0.0, 0.314], [-4.615, 2.664, 0.314], [0.0, 0.0, 0.314], [-1.538, 2.664, 0.314], [-3.077, 5.329, 0.314], [-4.615, -2.664, 2.206], [-6.153, 0.0, 2.206], [-3.077, 0.0, 2.206], [-4.615, 2.664, 2.206], [0.0, 0.0, 2.206], [-1.538, 2.664, 2.206], [-3.077, 5.329, 2.206], [-1.538, 0.888, 2.831], [-3.077, 3.553, 2.831], [-6.153, -1.776, 2.831], [-1.538, 6.217, 2.831], [-3.077, -1.776, 2.831], [-4.615, 0.888, 2.831], [-6.153, 3.553, 2.831], [-1.539, 0.889, 4.722], [-3.075, 3.552, 4.722], [-6.153, -1.776, 4.72], [-1.537, 6.217, 4.723], [-3.076, -1.777, 4.72], [-4.613, 0.89, 4.721], [-6.153, 3.554, 4.721], [-6.154, -3.552, 5.349], [-1.537, 4.44, 5.351], [-4.613, -0.887, 5.346], [-6.151, 1.778, 5.351], [-1.539, -0.888, 5.35], [-3.076, 1.777, 5.355], [-4.613, 4.44, 5.349], [-4.613, -0.886, 7.233], [-6.154, -3.552, 7.238], [-1.538, -0.888, 7.24], [-4.612, 4.44, 7.24], [-6.15, 1.778, 7.242], [-1.537, 4.439, 7.245], [-3.076, 1.778, 7.254], [-4.614, -2.662, 7.862], [-6.151, 0.001, 7.87], [-7.691, 2.664, 7.87], [-3.075, 5.33, 7.872], [-3.076, -0.002, 7.877], [-1.535, 2.664, 7.882], [-4.616, 2.666, 7.884], [-4.617, -2.658, 9.751], [-7.695, 2.666, 9.763], [-6.153, 0.003, 9.765], [-3.076, 5.334, 9.776], [-3.082, -0.002, 9.779], [-1.534, 2.664, 9.804], [-4.621, 2.672, 9.802], [-4.622, -0.891, 10.412], [-6.136, -3.557, 10.413], [-4.629, 4.459, 10.413], [-1.536, 4.463, 10.424], [-1.531, -0.882, 10.44], [-6.175, 1.768, 10.445], [-3.078, 1.768, 10.447], [-4.6, 2.109, 12.691], [-1.32, 6.343, 12.683], [-2.189, 0.234, 12.725], [-1.738, 3.289, 12.728], [-4.193, 5.21, 12.785], [-5.468, -3.928, 12.803], [-5.051, -0.907, 12.855], [-3.104, 6.584, 15.021], [-6.386, 2.378, 14.999], [-3.539, 3.531, 15.006], [-1.116, 1.644, 15.038], [-6.858, -0.628, 15.034], [-3.967, 0.541, 15.052], [-4.445, -2.538, 15.087], [-3.362, -1.114, 17.252], [-0.436, -0.049, 17.239], [-2.855, 1.942, 17.276], [-5.292, 3.762, 17.233], [-6.194, -2.27, 17.29], [-2.456, 4.935, 17.264], [-5.761, 0.75, 17.271], [-2.218, 0.224, 19.446], [-5.527, -3.981, 19.452], [-1.746, 3.328, 19.578], [-4.248, 5.229, 19.435], [-5.142, -0.832, 19.556], [-1.372, 6.277, 19.568], [-4.634, 2.155, 19.478]]}}], "notes_on_the_results": {"notes": ["the search could add or remove atoms at the chemical potentials given, as if from a reservoir, and the interface energy includes what that gained; had the two crystals been their only source, with pure elements left over, the same cells would give 2.47 J/m², or less if those elements reacted in turn"]}, "run_times": ["structure search with the learned potential PET-MAD, 3 runs (69 to 186 atoms): 380 to 1,132 s each on 16 vCPUs (AMD EPYC, Intel Xeon).", "r²SCAN relaxation in our DFT code, 2 runs (69 to 160 atoms): 126 to 225 s each on 16 vCPUs (AMD EPYC, Intel Xeon).", "r²SCAN single point in our DFT code (69 atoms): 100 s on 16 vCPUs (AMD EPYC).", "r²SCAN single point in our DFT code (160 atoms): 193 s on 16 vCPUs (AMD EPYC)."]}